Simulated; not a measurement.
{"formula": "ScHf2Pd4Si4", "space_group": "Immm", "property": "optical response and colour of a metal", "method": {"name": "r²SCAN", "program": "dft", "known_error": "In our tests on 21 metals, its reflectance near 633 nm missed the measured one by 4 percentage points in the median, but by 19 to 28 in copper, TiN and AuAl₂, and in an earlier test by 38 in VN."}, "notes": ["The spectrum is that of independent particles, without local fields or spin–orbit coupling. The free electrons' damping isn't calculated, but taken as 0.1 eV. The transitions between bands are smeared by 0.1 eV, and their lifetimes, which would smooth peaks and dips, are left out.", "A reflectance is a flat surface's at normal incidence, and the colour is that of its mirror reflection in daylight. They and ε are means over polarisations. The film is free-standing and has that mean ε, and the sunlight is AM1.5G. The sphere is far smaller than the wavelength, and a value for a range is a mean over photon energy.", "The lowest plasmon is taken as the first energy at which ε₁ rises through zero with an ε₂ under 2, or under 5 if that zero is sharp. The strongest peak of energy loss can lie far higher. Over 8 eV ε₁ often grazes zero, so the plasmon can be many eV wide, and another zero could have counted. Its energy hasn't been tested against measurement."], "structure": {"cell": {"a": 3.946, "b": 6.855, "c": 13.066}, "sites": [["Sc", "2a", 0, 0, 0], ["Hf", "4j", 0.5, 0, 0.3784], ["Pd", "8l", 0, 0.2971, 0.3272], ["Si", "4h", 0, 0.1798, 0.5], ["Si", "4i", 0, 0, 0.2174]], "relaxed_in": "r²SCAN", "starting_structure": "a calculated one from the Open Quantum Materials Database"}, "values": {"unscreened_plasma_energy_of_free_electrons_eV": 2.56, "least_unscreened_plasma_energy_over_polarisations_eV": 2.0, "polarisation_of_plasmon_and_onset": "along a", "lowest_plasmon_eV": 17.86, "interband_onset_eV": null, "reflectance_percent": {"450 nm": 51, "550 nm": 48, "633 nm": 48, "650 nm": 49}, "permittivity_at_633_nm": {"ε1": 6.6, "ε2": 19}, "interband_ε2": {"0.5 eV": 37, "0.75 eV": 20, "1 eV": 19, "1.25 eV": 21, "1.5 eV": 23, "2 eV": 19, "3 eV": 15, "5 eV": 9.0}, "colour_CIELAB": {"L*": 75, "a*": 1, "b*": -2, "C*": 3}, "sunlight_absorbed_by_an_opaque_piece_percent": 50, "daylight_through_a_10_nm_film_percent": 24, "width_of_hyperbolic_range_eV": 0.0, "absorption_of_a_small_sphere_in_water_um2_per_um3": {"400 to 700 nm": 13, "700 to 1350 nm": 4.6}, "mean_interband_ε2_from_800_to_2500_nm": 23}, "ground_state": {"method": "r²SCAN", "program": "dft", "energy_above_hull_meV_per_atom": 23, "magnetic_order": "none"}, "notes_on_the_results": {"notes": ["The free electrons' plasma energy is 2.56 eV (3.2 along a, 2.4 along b and 2.0 along c). The plasmon is given for light polarised along a, where the crystal conducts best. That polarisation's ε₁ first rises through zero at 0.68 eV, but with an ε₂ of 30 that is too damped to count as a plasmon. The lowest zero that is sharp, or has little loss, is the plasmon at 17.86 eV.", "For light polarised along a, the ε₂ of the transitions between bands is already over 1 at 0.3 eV, the lowest energy that is looked at, so no onset is given. A clear window, in which it stays under 1 just above the plasmon, is looked for only where the plasmon lies under 5 eV.", "At 633 nm, depending on the polarisation, it reflects 46% along a, 48% along b and 51% along c, a contrast of 5 points.", "The absorption of a small sphere of it in water has no strong, clear peak between 0.5 and 5 eV, but rises to 47 μm² per μm³ by 5 eV. The sphere's plasmon needs ε₁ near −3.5 and a small ε₂.", "From 4.52 eV to 6.57 eV, ε₁ is negative for one polarisation and positive for another, and that is the widest of several such stretches. But to count as hyperbolic it has to be larger in size than ε₂ in both, and no such range is 0.05 eV wide. Within that stretch it comes nearest at 5.08 eV, where ε is 2.1 + 8.4i along a, 1.7 + 7.9i along b and −1.7 + 9.4i along c."]}, "run_times": {"this_property": ["r²SCAN single point with independent-particle optics (11 atoms, 432 k-points, 166 bands, k·p interpolation between the k-points): 2.9 min on 4 vCPUs (AMD EPYC)."]}}